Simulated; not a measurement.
{"formula": "CsLi2I3", "space_group": "Cmcm", "property": "electric field gradients and quadrupole couplings", "method": {"name": "r²SCAN+rVV10", "program": "dft", "known_error": "In our tests on 74 crystals, 83 quadrupole couplings of various elements lay typically 10% from the measured ones, and within 25% four times in five, though small ones can be far off."}, "notes": ["The gradients are for atoms at rest. Vzz is the tensor's principal value of largest size. A coupling is the size of eQVzz/h, for the isotope's tabulated quadrupole moment Q (Stone, IAEA, INDC(NDS)-0833, 2021). A site's number counts its element's sites in the structure's order.", "Spin–orbit coupling is left out, which can move the gradients at and beside I. In our tests it moved some heavy elements' by next to nothing, and Bi's in Bi₂Se₃ by over half.", "The remaining notes are on the crystal's structure and ground state.", "The gap of a halide in r²SCAN+rVV10 is typically 25 to 35% too narrow, by our tests.", "With spin–orbit coupling a gap in r²SCAN+rVV10 is usually too narrow, so it needn't be nearer the real one than the gap without."], "caution": "Some of these results are doubtful; see the notes after them.", "structure": {"cell": {"a": 10.74, "b": 13.062, "c": 6.429}, "sites": [["Cs", "4c", 0, 0.1761, 0.25], ["Li", "8e", 0.3419, 0, 0], ["I", "4c", 0, 0.6137, 0.25], ["I", "8g", 0.208, 0.8788, 0.25]], "relaxed_in": "r²SCAN+rVV10", "starting_structure": "a calculated one from the Alexandria database"}, "values": {"sites": {"Cs": {"Vzz_1e21_V_per_m2": 2.88, "asymmetry": 0.76, "isotope": "133Cs", "quadrupole_coupling_size_MHz": 0.239, "highest_NQR_line_MHz": 0.048}, "Li": {"Vzz_1e21_V_per_m2": -0.053, "asymmetry": 0.9, "isotope": "7Li", "quadrupole_coupling_size_MHz": 0.052, "highest_NQR_line_MHz": 0.029}, "I1": {"Vzz_1e21_V_per_m2": -3.77, "asymmetry": 0.72, "Vzz_axis": "along b", "isotope": "127I", "quadrupole_coupling_size_MHz": 62.8, "highest_NQR_line_MHz": 17.4}, "I2": {"Vzz_1e21_V_per_m2": -5.12, "asymmetry": 0.47, "Vzz_axis": "at 88° to its shortest bond (to Li)", "isotope": "127I", "quadrupole_coupling_size_MHz": 85.1, "highest_NQR_line_MHz": 24.5}}}, "ground_state": {"method": "r²SCAN+rVV10", "program": "dft", "energy_above_hull_meV_per_atom": 4, "magnetic_order": "none"}, "notes_on_the_results": {"notes": ["By Löwdin's projections, I1's p orbital along the axis of Vzz holds 1.88 electrons, and the two across it 1.87 each on average; I2's p orbital along the axis of Vzz holds 1.87 electrons, and the two across it 1.85 each on average. These counts move charge from anions to cations, so they compare only between sites with like neighbours, and to about 0.03 electron. In our tests an imbalance of under 0.2 electron followed the gradient poorly.", "Where the asymmetry is near 1, Vzz's sign and axis say little."]}, "run_times": {"this_property": ["r²SCAN+rVV10 single point with electric field gradients (12 atoms, 90 k-points): 32 s on 4 vCPUs (Intel Xeon).", "r²SCAN+rVV10 single point (12 atoms, 90 k-points): 46 s on 4 vCPUs (Intel Xeon).", "Together these used 5.2 vCPU-minutes."]}}